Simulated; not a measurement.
{"formula": "MgAl2O4", "space_group": "Fd-3m", "property": "the electronic and static permittivities, Born charges and optical vibrations at Γ", "method": {"name": "the dielectric response, starting from the crystal as relaxed in r²SCAN+rVV10", "program": "our DFT code", "run_in": "r²SCAN+rVV10", "as_run": ["Our DFT code calculated the response to a field by perturbation theory in r²SCAN, and the vibrations at Γ from displacements in r²SCAN+rVV10, for the relaxed crystal."], "by_quantity": ["birefringence: r²SCAN, of the electrons alone, at long wavelengths; in size", "electronic permittivity: r²SCAN", "refractive index: r²SCAN, of the electrons alone, at long wavelengths"], "in_general": "Perturbation theory gives the electronic permittivity and, except in most magnets, the Born charges. Where it can't take the ground state's functional, another stands in. Harmonic vibrations give the ions' part. Against measurements, r²SCAN's electronic permittivity was typically 5% off (HSE06's 2%), at worst 31% high or 66% low, and the top frequency 3%. Across 120 crystals, r²SCAN's static permittivity was typically 4% off below 20, and 21% above. Our DFT code gives the electrons' response and force constants. A repeat uses VASP. Our own scripts take slopes where runs give only forces or Berry phases, impose symmetry and sum rules, find the modes, and apply Gonze and Lee's formulas."}, "notes": ["Our DFT code calculated the response to a field by perturbation theory in r²SCAN, and the vibrations at Γ from displacements in r²SCAN+rVV10, for the relaxed crystal."], "structure": {"origin_choice": 2, "cell": {"a": 8.07}, "sites": [["Mg", "8a", 0.125, 0.125, 0.125], ["Al", "16d", 0.5, 0.5, 0.5], ["O", "32e", 0.2635, 0.2635, 0.2635]], "relaxed_in": "r²SCAN+rVV10", "starting_structure": "a measured one from the Crystallography Open Database"}, "values": {"electronic_permittivity": "2.9 (in r²SCAN)", "static_permittivity": 7.8, "refractive_index": "1.703 (in r²SCAN)", "birefringence": "0 (in r²SCAN)", "lowest_optical_vibration_at_Γ_in_cm⁻¹": 265, "highest_vibration_at_Γ_without_the_longitudinal_shift_in_cm⁻¹": 773, "highest_vibration_at_Γ_with_the_longitudinal_shift_in_cm⁻¹": 860}, "notes_on_the_results": {"notes": ["Electronic permittivity ε∞, with the ions held: 2.90. Well below the gap and above the vibrations, the mean gives a refractive index of 1.703.", "Born charges in e, as means over directions: Mg +2.03, Al +2.80 (principal values +2.52, +2.52 and +3.35), O −1.90.", "Static permittivity, with the ions free and the cell held: 7.84. Of the 4.94 that the ions add to the mean, 4.05 comes from the vibration at 483 cm⁻¹ (kinetic energy 52% Al and 43% O) and 0.57 from that at 681 cm⁻¹ (62% O and 36% Al). The lowest vibration that adds 0.1 or more is at 310 cm⁻¹ (51% Mg, 26% Al and 23% O), and adds 0.29. The polar vibrations' mean frequency, weighted by what each adds and taken over inverse squares, is 477 cm⁻¹.", "Optical vibrations at Γ, without the longitudinal shift, in cm⁻¹: 265 (×3), 310* (×3), 316 (×3), 348 (×3), 399 (×2), 412 (×2), 464 (×3), 483* (×3), 564 (×3), 586* (×3), 606 (×2), 666, 675 (×3), 681* (×3), 757, 773. Those marked * are infrared-active. The lowest one's kinetic energy is 79% Al and 21% O, and the highest one's 100% O. With the field that a long polar wave brings, the highest frequency in any direction is 860 cm⁻¹, and that vibration's kinetic energy is 56% O and 36% Al."]}, "run_times": {"this_calculation": ["Our DFT code, r²SCAN+rVV10 finite-difference Γ-point phonons with their ground state (14 atoms, 4×4×4 k-mesh): 79 s on 16 vCPUs (Intel Xeon).", "Our DFT code, r²SCAN DFPT permittivity and Born charges with their ground state (14 atoms, 4×4×4 k-mesh, 4×4×4 k-mesh for the field's response in a reduced basis): 61 s on 4 vCPUs (Intel Xeon).", "Together these used 25 vCPU-minutes."]}}